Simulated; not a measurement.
{"title": "A matched pair for the selective deposition of Ru: Ru(EtCp)₂, with Si(nPr)(OMe)₃ as the inhibitor, on oxidised TiN and on SiOCH", "precursor": "Ru(EtCp)₂ [bis(ethylcyclopentadienyl)ruthenium]", "inhibitor": "Si(nPr)(OMe)₃ [trimethoxy(propyl)silane]", "co-reactant": "H₂ [hydrogen]", "series": ["Selective deposition: Ru(EtCp)₂ [bis(ethylcyclopentadienyl)ruthenium], after Si(nPr)(OMe)₃ [trimethoxy(propyl)silane], on two surfaces. The first is each member in turn, and the second is methylated amorphous SiO₂ (a model of SiOCH), with 2.8 Si–CH₃ and 1.4 OH per nm²", "Selective deposition: Ru(EtCp)₂ [bis(ethylcyclopentadienyl)ruthenium], after each inhibitor, on two surfaces. The first is TiN(111), with a full layer of O in the places of the next N, and H on one O in three, and the second is methylated amorphous SiO₂ (a model of SiOCH), with 2.8 Si–CH₃ and 1.4 OH per nm²"], "method": "Plane-wave PAW DFT, on periodic slabs. Learned potentials quenched any glass and proposed the poses and paths, and r²SCAN+rVV10 refined the lowest, so it gives the structures, bond lengths and charges. The other functionals' energies are single points on those structures, with hybrids only where the slab has a gap. A lower pose or path may exist, and only a few sorts of first reaction were searched. On a layer those were up to three sorts at what is left of the surface, and one attack on the inhibitor.", "known_errors": "Such calculations failed our test of whether they predict a measured selectivity. A kinetic rule, which we fixed beforehand, turned their energies into a call of growth on one surface, on the other, or with no selectivity. It was right for 22 of 50 published cases (44%), where always saying “no selectivity” is right for 25. Of the 25 selective cases it got 6 and had 3 backwards, and it called 9 of the other 25 selective. Where all the functionals agreed it was right for 19 of 38. On 24 further cases it got 11, as does that same guess. This tests the slabs, the energies and that rule together, and says nothing of any one energy's accuracy. The simpler comparisons of rates that are given here weren't tested themselves, and neither they nor the methods' agreement should be read as a forecast of whether or where a film grows. Each surface is one small, ideal patch, which is taken to stay as it is. A rate is that of the most reactive site that was found, however scarce, so a face with few such sites can seem as reactive as one with many. Steps, grain boundaries, dirt, later reactions, the precursor's decomposition in the gas and the growth of nuclei are left out, so a ratio of first steps' rates isn't a film's selectivity. This method's transition states missed our check against measurements: r²SCAN+rVV10 put 18 of 19, mostly of small molecules on silicon and metals, lower against the gas than experiments do, and was off by 0.38 eV on average (76% of their mean size, or 3.7 decades in a rate at 250 °C), and rev-vdW-DF2 by 0.30 eV (59%). A second check judged r²SCAN+rVV10's mean errors by pass marks that we fixed beforehand. Its measurements are mostly of small molecules, and its desorptions mostly of weakly bound ones, near 200 K. The 55 free-energy barriers to desorption from metals were 22% off, mostly too high, which passes, but is no better than guessing one value for all (rev-vdW-DF2 was 30% off, mostly too low, and misses). Without Au and Ag r²SCAN+rVV10's error is 32%, which would miss. The 31 on bare oxides and graphite were 18% off, which passes (rev-vdW-DF2 was 29% off, and misses). The 20 prefactors of desorption were 1.5 decades off, mostly too high, which only just passes, but is no better than guessing one value for all. The 16 free-energy barriers to a first reaction on metals were 26% off, mostly too low, which misses (rev-vdW-DF2 was 26% off, mostly too low, and misses). The 14 free-energy barriers to a layer's decomposition on metals were 51% off, mostly too high, which misses, and is no better than guessing one value for all (rev-vdW-DF2 was 50% off, and misses). The worst was four times too high, in a perfect layer that left its fragments no free site, and 3 more layers gave no value. The 10 chances that a precursor reacts at a collision were 4.2 decades off, too high in 8, which misses, and is no better than guessing one value for all (rev-vdW-DF2 was 4.0 decades off, too high in 8, and misses). About half of those references are our estimates from the dose that saturates a face, whereas the calculation is for its best site. The 12 chances that H₂ or CH₄ reacts at a collision with a metal were 1.6 decades off, too high in 12, which passes (rev-vdW-DF2 was 1.0 decades off, too high in 10, and passes). The 43 full layers' densities were 27% off, which misses. On metals the outcome was right for 42 of 43 molecules that react on heating, and 18 of 27 that leave whole, which misses. Another 5 of its slowest cases hadn't ended. No rate was checked for a precursor of Mo, Ru or Hf, on a native oxide, or for any precursor on a layer. Our oxidised TiN ends in a closed, ordered layer, in which each O is bonded to three Ti, with no terminal OH or open Ti. In r²SCAN+rVV10 at 250 °C, eight inhibitors reacted 3 to 26 decades more slowly on it than on our amorphous TiO₂, so a real, disordered oxide on TiN may be far more reactive. The SiOCH slab may not be in its lowest form. ", "definitions": "Energies are electronic ones, in eV, with no zero-point term. A binding energy, a top and a reaction energy count from the surface and the molecule apart, and are negative where they lie lower. A reaction's top is its highest saddle, or what stands in for one, and its products may lie higher still. Its barrier is that top above the whole molecule's bound state, as it's given. No barrier was searched between that state and the gas or a path's start, so the desorption barrier is taken as the binding's size. A reaction's values are those of the site where its path was followed, and its product may lie lower at another. A table of the fastest reaction's rates takes each method's own fastest at each temperature. But on a layer each reaction's way in from the gas was followed too, and gives the top where it's the harder step. A layer's loss counts from the intact layer, with any co-reactant apart. It's that of one of the better-held molecules, so a weaker one may go sooner, and the last ones later. A method that has no value for it is given r²SCAN+rVV10's in the fates. Those and the uptakes are a freshly dosed layer's, before any co-reactant. A star marks what is bound to the surface, and ·H a molecule or ligand that has taken up a hydrogen.", "rates": {"about": "Rates are by transition-state theory, from each named method's energies on r²SCAN+rVV10's structures, with a value for each temperature. The spread is the range of the methods' logarithms. rev-vdW-DF2 and optB88-vdW are close kin, so their agreement shows little. Gases are ideal, with their translation, rigid rotation, symmetry number and spin. Calculated vibrations are r²SCAN+rVV10's harmonic ones, of the whole molecule and of the surface's light atoms that it engages. A small imaginary one counts as real, and any under 50 cm⁻¹ is raised to that. Estimated vibrations come from a rule of ours, which turns a gas's rigid motions into soft vibrations and is fitted to calculated ones, so their prefactors are only typical ones. On 919 calculated states, most of them outside that fit, it misses the free energy's thermal part by 12% on average (about 13-fold in a rate at 280 °C), and by far more with bulky ligands, so it's shifted to match a like calculated state where there is one. For a bulky precursor that is bonded or reacting on an insulator's layer, that shift instead comes from fits of ours to how tightly its structure is held, made on about 4,000 calculated states. With each face left out in turn, they miss those states' thermal part by 5% on average (about threefold in a rate at 250 °C). They're less sure in the most crowded states, and at a top that is no saddle. On a conductor's layer the same fits are used, and are less sure, since they were made on insulators. They're corrected there by half of their mean miss on the clean face, for that precursor or else for others. Every site is taken to cover 0.2 nm², to match the calculated one, to ignore its neighbours and to trap each molecule that strikes it while it's empty. Desorption follows from that by detailed balance. “At once” marks a constant over kT/h, about 10¹³ s⁻¹, where this theory fails and no spread is given. A reaction's rate is how fast an unreacted site is converted for good, if that were its only reaction. A product can fall back until its by-product leaves, or until a further step uses it up, which is assumed to take a second. Only the time that a site spends unreacted is counted, so a rate can exceed that step's. A layer's group that leaves as a molecule counts as lost only once it's in the gas. The rate includes the wait for a molecule, so it can't exceed the collisions, and methods that all reach that limit may still differ on the barrier. Tunnelling, other conformers and a weakly bound molecule's free gliding are left out, so the spread isn't the whole error. These are single steps on an ideal face, and not rates of growth.", "celsius": [150, 250, 350], "pressures_Pa": {"precursor": 10, "inhibitor": 100, "co-reactant": 100}}, "surfaces": {"oxidised TiN": {"is": "TiN(111), with a full layer of O in the places of the next N, and H on one O in three", "note": "The full, ordered layer is an idealised ending.", "work_function_eV": {"r²SCAN+rVV10": 3.53}}, "SiOCH": {"is": "methylated amorphous SiO₂ (a model of SiOCH), with 2.8 Si–CH₃ and 1.4 OH per nm²", "note": "This is one patch of 1.5 nm² of one glass, whose sites differ from each other and from other patches'. It has strained small rings, and hollows about 5 Å deep. Its methyls are all on top, where a real low-k film also has them inside, and often pores.", "slab's_band_edges_from_the_vacuum_eV": {"r²SCAN+rVV10": {"highest_filled": -7.73, "lowest_empty": -1.43}, "HSE06-D3(BJ)": {"highest_filled": -8.57, "lowest_empty": -1.24}}}}, "precursor_on_the_clean_surfaces": {"SiOCH": {"cell": "1.45 nm², 109 atoms before the gas, 1×1 k-points and 540 eV", "whole_molecule": {"shortest_distances_Å": {"its C to the face's H": 2.1}, "bader_charge_of_the_bound_molecule_e": 0.03, "binding_energy_eV": {"r²SCAN+rVV10": -0.84, "rev-vdW-DF2": -0.77, "optB88-vdW": -1.1, "HSE06-D3(BJ)": -0.97, "ωB97M-V": -0.9, "spread": "0.33 eV (39%)"}, "vibrations": "calculated", "desorption": {"log10_prefactor_per_second_at_250_C": 17.3, "log10_rate_constant_per_second": {"r²SCAN+rVV10": [8.6, 10.3, 11.4], "rev-vdW-DF2": [9.3, 10.9, 11.9], "optB88-vdW": [5.5, 7.8, 9.3], "HSE06-D3(BJ)": [7.0, 9.0, 10.3], "ωB97M-V": [7.8, 9.6, 10.8], "spread": [3.8, 3.1, 2.6]}}}, "fastest_reaction_by_r²SCAN+rVV10_at_250_C": {"equation": "O–H* + Ru(EtCp)₂ → O–Ru(EtCp)* + EtCpH", "doubts": ["Some of these results are doubtful; see the notes after them."], "sort": "exchange of its EtCp with the face's O–H", "lengths_at_its_top_Å": {"O–H, parting": 1.24, "H–C, forming": 1.35, "Ru–O, forming": 2.17}, "barrier_eV": {"r²SCAN+rVV10": 2.02, "rev-vdW-DF2": 1.98, "optB88-vdW": 1.91, "HSE06-D3(BJ)": 2.21, "ωB97M-V": 2.35, "spread": "0.44 eV (22%)"}, "top_eV": {"r²SCAN+rVV10": 1.18, "rev-vdW-DF2": 1.2, "optB88-vdW": 0.81, "HSE06-D3(BJ)": 1.24, "ωB97M-V": 1.44, "spread": "0.63 eV (53%)"}, "reaction_energy_with_the_by_product_in_the_gas_eV": {"r²SCAN+rVV10": 1.98, "rev-vdW-DF2": 1.89, "optB88-vdW": 1.57, "HSE06-D3(BJ)": 1.96, "ωB97M-V": 2.02, "spread": "0.45 eV (23%)"}, "desorption_barrier_of_the_by_product_eV": {"r²SCAN+rVV10": 1.73, "rev-vdW-DF2": 1.62, "optB88-vdW": 1.71, "HSE06-D3(BJ)": 1.57, "ωB97M-V": 1.57, "spread": "0.16 eV (9%)"}, "vibrations": "calculated", "log10_prefactor_per_second_at_250_C": 12.2, "notes_on_the_results": {"doubts": ["A stretch of its way has no located saddle, and a higher one may lie there."]}}, "log10_rate_of_the_fastest_reaction_per_site_per_second": {"r²SCAN+rVV10": [-18.6, -14.5, -11.5], "rev-vdW-DF2": [-17.8, -13.6, -10.9], "optB88-vdW": [-13.9, -10.6, -8.3], "HSE06-D3(BJ)": [-18.7, -14.3, -11.4], "ωB97M-V": [-19.5, -15.1, -12.5], "spread": [5.6, 4.5, 4.2]}}}, "inhibitor_on_the_clean_surfaces": {"oxidised TiN": {"cell": "0.93 nm², 112 atoms before the gas, 3×3 k-points and 540 eV", "doubts": ["Some of these results are doubtful; see the notes after them."], "whole_molecule": {"shortest_distances_Å": {"its O to the face's H": 1.64}, "bader_charge_of_the_bound_molecule_e": 0.06, "binding_energy_eV": {"r²SCAN+rVV10": -1.26, "rev-vdW-DF2": -1.17, "optB88-vdW": -1.44, "spread": "0.27 eV (21%)"}, "vibrations": "calculated", "desorption": {"log10_prefactor_per_second_at_250_C": 19.4, "log10_rate_constant_per_second": {"r²SCAN+rVV10": [5.5, 8.2, 10.0], "rev-vdW-DF2": [6.6, 9.0, 10.7], "optB88-vdW": [3.4, 6.4, 8.5], "spread": [3.2, 2.6, 2.2]}}}, "fastest_reaction_by_r²SCAN+rVV10_at_250_C": {"equation": "O–H* + Si(nPr)(OMe)₃ → O–Si(nPr)(OMe)₂* + MeOH", "sort": "exchange of its OMe with the face's O–H", "lengths_at_its_top_Å": {"O–H, parting": 1.03, "Si–O, parting": 1.71, "H–O, forming": 1.41, "Si–O, forming": 2.06}, "barrier_eV": {"r²SCAN+rVV10": 0.93, "rev-vdW-DF2": 0.98, "optB88-vdW": 1.02, "spread": "0.09 eV (10%)"}, "reaction_energy_with_the_by_product_in_the_gas_eV": {"r²SCAN+rVV10": -0.77, "rev-vdW-DF2": -0.69, "optB88-vdW": -0.91, "spread": "0.22 eV (29%)"}, "vibrations": "calculated", "log10_prefactor_per_second_at_250_C": 9.5}, "log10_rate_of_the_fastest_reaction_per_site_per_second": {"r²SCAN+rVV10": [-1.0, -1.6, -2.1], "rev-vdW-DF2": [-2.6, -3.0, -3.3], "optB88-vdW": [-1.7, -0.8, -1.4], "spread": [1.6, 2.2, 1.9]}, "notes_on_the_results": {"doubts": ["One of the face's protons moved to, or well towards, another atom under the bound molecule. The binding includes that, and no barrier to it was searched for."]}}, "SiOCH": {"cell": "1.45 nm², 109 atoms before the gas, 1×1 k-points and 540 eV", "whole_molecule": {"shortest_distances_Å": {"its O to the face's H": 1.65}, "bader_charge_of_the_bound_molecule_e": 0.04, "binding_energy_eV": {"r²SCAN+rVV10": -1.0, "rev-vdW-DF2": -0.93, "optB88-vdW": -1.26, "HSE06-D3(BJ)": -1.11, "ωB97M-V": -1.05, "spread": "0.33 eV (33%)"}, "vibrations": "calculated", "desorption": {"log10_prefactor_per_second_at_250_C": 19.6, "log10_rate_constant_per_second": {"r²SCAN+rVV10": [9.0, 11.0, 12.4], "rev-vdW-DF2": [9.8, 11.7, 12.9], "optB88-vdW": [5.8, 8.5, 10.3], "HSE06-D3(BJ)": [7.6, 9.9, 11.5], "ωB97M-V": [8.3, 10.5, 12.0], "spread": [4.0, 3.2, 2.6]}}}, "fastest_reaction_by_r²SCAN+rVV10_at_250_C": {"equation": "O–H* + Si(nPr)(OMe)₃ → O–Si(nPr)(OMe)₂* + MeOH", "doubts": ["Some of these results are doubtful; see the notes after them."], "sort": "exchange of its OMe with the face's O–H", "lengths_at_its_top_Å": {"O–H, parting": 1.46, "Si–O, parting": 1.82, "H–O, forming": 1.04, "Si–O, forming": 2.11}, "barrier_eV": {"r²SCAN+rVV10": 1.19, "rev-vdW-DF2": 1.17, "optB88-vdW": 1.21, "HSE06-D3(BJ)": 1.28, "ωB97M-V": 1.19, "spread": "0.11 eV (9%)"}, "top_eV": {"r²SCAN+rVV10": 0.19, "rev-vdW-DF2": 0.24, "optB88-vdW": -0.05, "HSE06-D3(BJ)": 0.17, "ωB97M-V": 0.14, "spread": "0.29 eV (153%)"}, "reaction_energy_with_the_by_product_in_the_gas_eV": {"r²SCAN+rVV10": -0.67, "rev-vdW-DF2": -0.62, "optB88-vdW": -0.88, "HSE06-D3(BJ)": -0.86, "ωB97M-V": -0.77, "spread": "0.26 eV (39%)"}, "desorption_barrier_of_the_by_product_eV": {"r²SCAN+rVV10": 0.34, "rev-vdW-DF2": 0.3, "optB88-vdW": 0.4, "HSE06-D3(BJ)": 0.33, "ωB97M-V": 0.34, "spread": "0.10 eV (29%)"}, "vibrations": "calculated", "log10_prefactor_per_second_at_250_C": 10.7, "notes_on_the_results": {"doubts": ["One of its bonds parts where no saddle was located, so its saddle is that of another stage."]}}, "log10_rate_of_the_fastest_reaction_per_site_per_second": {"r²SCAN+rVV10": [-6.9, -6.3, -5.9], "rev-vdW-DF2": [-7.5, -6.8, -6.3], "optB88-vdW": [-4.1, -4.0, -4.0], "HSE06-D3(BJ)": [-6.7, -6.1, -5.8], "ωB97M-V": [-6.3, -5.8, -5.5], "spread": [3.4, 2.8, 2.3]}}}, "inhibitor_layers": {"oxidised TiN": {"form": "a layer of SiC₅H₁₃O₂ from Si(nPr)(OMe)₃, held by Si–O bonds, in place of some of the face's H (Si(nPr)(OMe)₃ + H* → SiC₅H₁₃O₂* + CH₄O)", "molecules_in_the_cell": 3, "molecules_per_nm2": 1.8, "height_Å": 4.8, "bonds_to_the_face": {"Si–O": {"for_each_molecule": 1.0, "mean_Å": 1.66}}, "hydrogen_bonds": {"the face's O–H to its O": {"for_each_molecule": 1.3, "mean_Å": 1.71}}, "share_of_the_face_hidden_from_above": 0.82, "widest_opening_from_above_Å": 3.6, "widest_opening_with_one_missing_Å": 6.4, "face's_protons_left_in_the_cell": {"O–H": 4}, "energy_of_adding_the_first_eV": {"r²SCAN+rVV10": -0.8, "rev-vdW-DF2": -0.71, "optB88-vdW": -0.92, "spread": "0.21 eV (26%)"}, "loss_by_heat": {"equation": "C₅H₁₃O₂Si* + H* → C₃H₈ + C₂H₆O₂Si*", "doubts": ["Some of these results are doubtful; see the notes after them."], "reaction_energy_with_the_by_product_in_the_gas_eV": {"r²SCAN+rVV10": 0.55, "rev-vdW-DF2": 0.49, "optB88-vdW": 0.64, "spread": "0.15 eV (27%)"}, "vibrations": "calculated", "log10_rate_per_molecule_per_second": {"r²SCAN+rVV10": [-8.3, -4.1, -1.3], "rev-vdW-DF2": [-7.7, -3.7, -0.9], "optB88-vdW": [-8.1, -4.0, -1.2], "spread": [0.6, 0.4, 0.4]}, "notes_on_the_results": {"doubts": ["A stretch of its way has no located saddle, and a higher one may lie there."]}}, "loss_by_H₂": {"equation": "C₅H₁₃O₃Si* + H₂ → C₅H₁₄O₃Si + H*", "reaction_energy_with_the_by_product_in_the_gas_eV": {"r²SCAN+rVV10": 2.56, "rev-vdW-DF2": 2.38, "optB88-vdW": 2.8, "spread": "0.42 eV (16%)"}, "vibrations": "calculated", "log10_rate_per_molecule_per_second": {"r²SCAN+rVV10": [-25.8, -20.2, -16.3], "rev-vdW-DF2": [-25.7, -20.1, -16.3], "optB88-vdW": [-26.3, -20.6, -16.7], "spread": [0.6, 0.5, 0.4]}}}, "SiOCH": {"form": "a layer of SiC₅H₁₃O₂ from Si(nPr)(OMe)₃, held by Si–O bonds, in place of some of the face's H (Si(nPr)(OMe)₃ + H* → SiC₅H₁₃O₂* + CH₄O)", "doubts": ["Some of these results are doubtful; see the notes after them."], "molecules_in_the_cell": 1, "molecules_per_nm2": 0.7, "height_Å": 3.7, "bonds_to_the_face": {"Si–O": {"for_each_molecule": 1.0, "mean_Å": 1.63}}, "share_of_the_face_hidden_from_above": 0.32, "widest_opening_from_above_Å": 8.2, "face's_protons_left_in_the_cell": {"O–H": 1}, "energy_of_adding_the_first_eV": {"r²SCAN+rVV10": -0.73, "rev-vdW-DF2": -0.69, "optB88-vdW": -0.93, "HSE06-D3(BJ)": -0.88, "ωB97M-V": -0.81, "spread": "0.24 eV (33%)"}, "notes_on_the_results": {"doubts": ["By r²SCAN+rVV10 this form wouldn't be taken up in 100 s at 100 Pa and then stay for a second, between 100 and 300 °C, so the layer may not form.", "The layer that we call full hides 32% of the face, not counting the face's own groups, and has an opening 8.2 Å wide. Molecules in another form might fill that."]}}}, "precursor_on_a_full_layer": {"oxidised TiN": {"note": "These take the layer as given, though r²SCAN+rVV10 doesn't show it to stay at 350 °C.", "cell": "1.62 nm², with 256 atoms in the slab and its layer, 2×2 k-points and a cutoff of 540 eV", "whole_molecule": {"shortest_distances_Å": {"its H to an inhibitor's H": 2.21}, "height_of_its_Ru_above_the_undisturbed_layer's_highest_heavy_atom_Å": 0.4, "bader_charge_of_the_bound_molecule_e": 0.02, "binding_energy_eV": {"r²SCAN+rVV10": -0.84, "rev-vdW-DF2": -0.69, "optB88-vdW": -1.03, "spread": "0.34 eV (40%)"}, "vibrations": "estimated", "desorption": {"log10_prefactor_per_second_at_250_C": 18.2, "log10_rate_constant_per_second": {"r²SCAN+rVV10": [9.6, 11.2, 12.3], "rev-vdW-DF2": [11.3, 12.7, "at once"], "optB88-vdW": [7.3, 9.4, 10.8], "spread": [4.0, 3.3, null]}}}, "fastest_reaction_by_r²SCAN+rVV10_at_250_C": {"equation": "O–H* + Ru(EtCp)₂ → O–Ru(EtCp)* + EtCpH", "doubts": ["Some of these results are doubtful; see the notes after them."], "sort": "exchange of its EtCp with the face's O–H", "lengths_at_its_top_Å": {"O–H, parting": 2.88, "H–C, forming": 1.13, "Ru–O, forming": 3.84}, "barrier_eV": {"r²SCAN+rVV10": 2.78, "rev-vdW-DF2": 2.83, "optB88-vdW": 2.61, "spread": "0.22 eV (8%)"}, "reaction_energy_with_the_by_product_in_the_gas_eV": {"r²SCAN+rVV10": 1.73, "rev-vdW-DF2": 1.86, "optB88-vdW": 1.51, "spread": "0.35 eV (20%)"}, "vibrations": "estimated", "log10_prefactor_per_second_at_250_C": 12.7, "notes_on_the_results": {"doubts": ["Its saddle wasn't followed down to the reactants and the products.", "In the learned potential its products didn't keep the equation's bonds while they lay together on the surface, so only their energy apart is given."]}}, "log10_rate_of_the_fastest_reaction_per_site_per_second": {"r²SCAN+rVV10": [-25.4, -20.9, -17.7], "rev-vdW-DF2": [-27.7, -22.7, -19.3], "optB88-vdW": [-21.1, -17.4, -14.8], "spread": [6.6, 5.3, 4.5]}}, "SiOCH": "It wasn't calculated, since this layer isn't shown to stay at any of these temperatures, by any of the methods."}, "precursor_on_a_layer_with_one_molecule_missing": {"SiOCH": "It wasn't calculated, since this layer isn't shown to stay at any of these temperatures, by any of the methods."}, "run_times": {"about": "Measured hours of all the calculations that this pair draws on, most of which other records share. A card is a GPU.", "programs": ["dft", "dft", "PET-MAD-S 1.6.0", "dft-python", "simple-dftd3 1.7"], "r²SCAN+rVV10": {"core_hours": 2627.39, "card_hours": 0.04}, "rev-vdW-DF2": {"core_hours": 242.85}, "optB88-vdW": {"core_hours": 223.6}, "HSE06-D3(BJ)": {"core_hours": 1.28, "card_hours": 0.07}, "ωB97M-V": {"core_hours": 0.4, "card_hours": 0.17}, "searches, and other runs": {"core_hours": 929.86, "card_hours": 0.18}}}